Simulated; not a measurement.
{"title": "the dangling bond of (*Ge)(*GeH)₂Ge• taking F from C₂F₆, on Ge(110), with one H on each top Ge atom", "sort": "a dangling bond's halogenation", "process": "chemical etching, by neutral molecules or atoms in a vacuum, with no ions, light or solvent", "equation": "(*Ge)(*GeH)₂Ge• + C₂F₆(g) → (*Ge)(*GeH)₂GeF + CF₃(CF₂)(g)", "notation": "A star marks an atom that is bound to the rest of the solid, a dot a dangling bond, and (g) one molecule or atom in the gas.", "surface": "Ge(110), with one H on each top Ge atom. On the reacting Ge atom, H was taken off, which leaves a dangling bond.", "molecules": ["C₂F₆, hexafluoroethane"], "series": [{"series": "A dangling bond takes a halogen from a molecule (the surface: Ge(110), with one H on each top Ge atom; the site: 1; the atom's end groups: none; the atom's bonds to the solid: 3)", "what_changes": "the etchant", "here": "C₂F₆"}, {"series": "A dangling bond takes a halogen from a molecule (the etchant: C₂F₆; the atom's end groups: none; the atom's bonds to the solid: 3)", "what_changes": "the surface and its site", "here": "Ge(110), with one H on each top Ge atom; site 1; (*Ge)(*GeH)₂Ge"}], "method": {"slab": "The slab was cut from the bulk crystal, with 5 atomic layers and an H-capped back. The lowest layer and its H are held. For this record DFT relaxed all but the 24 held atoms of the slab's 83 (Ge₆₀H₂₃), in a periodic cell of 12.00 by 11.31 Å at 90° (1.36 nm²) that is 30 Å high. The cell's sides and the held atoms' places were set beforehand, with our DFT code, another plane-wave PAW code.", "dft": "Plane-wave PAW DFT in VASP 6.6.1, with a cutoff of 500 eV, a 2×2 mesh of k-points shifted from Γ by 0.5 and 0.5 of a step, Gaussian smearing of 0.01 eV and a dipole correction. Each gas is one molecule in a box, at the same cutoff. The PAW datasets are VASP's C_GW_new, F_GW_new, Ge_GW, Ge_d and H_GW, whose projectors are applied in real space on slabs. Of an element's two, the one with the d shell as valence is for its atoms in the bonds that the search named, those that leave, those bound to N, O or F before the step, and a gas's. Structures were converged on r²SCAN+rVV10's own forces, to 0.045 eV/Å unless a doubt says otherwise, by our optimiser, in which a learned potential only chooses the next point. Each energy is then a single point from a fresh start, with its total moment held at a whole number. Where a closed shell on a slab had orbitals that polarise easily, or a narrow gap, a start with opposed moments was tried too, and a triplet if that won, if the gap was narrow or, in r²SCAN+rVV10, if one atom had filled and empty levels close together. A molecule with a small gap was tried at other total moments. Other methods began from r²SCAN+rVV10's moments, and on a slab kept an open shell's total. The lowest state is given, and that search can miss a lower one. The values in HSE06-D3(BJ), rev-vdW-DF2 and RPBE are such single points on r²SCAN+rVV10's structures, and not those methods' own minima or saddles. RPBE has no dispersion term, so can put a state that dispersion binds, as it does a large adsorbed molecule, far too high. Short launches in RPBE start each run, seed its spins, and print the charges of r²SCAN+rVV10's orbitals, which they then hold still. Their energies and forces, of which VASP can warn, aren't used. HSE06's exact exchange is on VASP's coarser grid (PRECFOCK = Fast), which by an estimate puts about 1% of such cases off by 0.02 to 0.05 eV, or over 10% of a small value.", "search": "Paths were searched with the potential PET-MAD (PET-MAD-S 1.6, learned from r²SCAN without spin), with D3(BJ) added. From 1 choice of reacting atoms it relaxed 80 poses with the bonds half made, tried to climb from 16 of them to saddles, and drove the bonds from 26 other starts, and found 0 paths. One of the lowest paths was then tried in DFT. Each saddle has a negative curvature in DFT, and was followed down on both sides. A lower path, or another reaction altogether, may exist. Any barrier between the gas and the path's start wasn't searched for in DFT. Beside those counts, a second search from 40 new starts, with another learned potential, offered DFT one further path. The path that is given came from it. The lowest product was also sought by a second search, from new starts.", "clusters": "A value “on a cluster” is the slab's in HSE06-D3(BJ), plus the named method's less HSE06-D3(BJ)'s on C2H9F6Ge4, which is cut from each structure around the reacting atoms, with H on its 7 cut bonds. A gas is its own cluster. Those runs are PySCF's, all-electron and scalar-relativistic (X2C), with density fitting and no counterpoise correction. The functionals are in x2c-TZVPPall with added diffuse functions, and the VV10 and rVV10 terms are evaluated on densities that were converged without them. Whatever the cluster leaves out, such as most of a molecule's binding by dispersion, stays the hybrid's. As a test of the cut, the change from r²SCAN+rVV10 to HSE06-D3(BJ) in the barrier differs by 0.05 eV between cluster and slab, or 4% of that value. In six steps of deposition, ωB97M-V's values on a cluster lay a mean 0.07 eV (6%) from its values on the whole slab in our DFT code, mostly binding more, and 0.19 eV (25%) for one adsorption.", "zero_point_terms": "They are harmonic, from the vibrations of 14 atoms at and around the reacting bonds, with all the others held. DFT's are from central differences of 0.03 Å, which soften the turning of an X–H, so that a free H₂'s or HF's reads up to about 200i cm⁻¹. "}, "known_errors": ["For five abstractions of H from silanes and germane by H or Br atoms in the gas, whose measured activation energies are 0.03 to 0.22 eV, r²SCAN+rVV10 and HSE06-D3(BJ) gave no barrier, and CCSD(T) on r²SCAN+rVV10's paths was 67% too low, so all missed our mark. These checks, and any counts of repeated searches, are from calculations in our DFT code, another code. The quickest 26 of 28 steps that were searched afresh in both codes had the same sort of outcome, though in one a search found only a part of the path. Their r²SCAN+rVV10 barriers and other energies differed by a mean 0.018 eV (under 2%), and by at most 0.05 eV but for two reaction energies (0.13 and 0.28 eV), whose searches probably found different products. The other 2 weren't compared.", "In a random 44 steps with a whole barrier, a harder search from another seed moved that by a mean 0.04 eV (3%), and lowered no highest saddle by over 0.05 eV, but in two it found only a barrier 0.3 or 0.5 eV (5 or 48%) higher. Of eight with a partial or stray path, it lowered one by 1.05 eV (75% of those barriers' mean). Of 11 with no barrier, it gave a saddle in one. ", "Energies are electronic ones, extrapolated to no smearing, with no zero-point, thermal or entropy terms and no spin–orbit coupling. They hold for this slab and coverage, and the slab's size wasn't varied for this case."], "doubts": ["Semilocal DFT spreads an unpaired electron too widely, which usually lowers a radical's barriers, and can remove them."], "reacting_bonds": {"mechanism_searched": "The reacting Ge atom takes F from the molecule, whose rest leaves as a radical.", "site_and_mechanism": "directly", "bonds_to_form": ["Ge49–F84"], "bonds_to_break": ["F84–C85"]}, "outcome": "One saddle was found on the path.", "values": [{"quantity": "barrier", "definition": "The energy of the saddle less that of the adsorbed complex. The path itself starts 0.03 eV above the latter, and no barrier between those two was calculated.", "eV": {"r²SCAN+rVV10": 1.26, "HSE06-D3(BJ)": 1.53, "rev-vdW-DF2": 1.06, "RPBE": 1.19, "ωB97M-V on a cluster": 1.73}, "agreement": "The slab's 3 methods with dispersion span 0.47 eV, or 37% of r²SCAN+rVV10's value.", "zero_point_term_to_add_eV": {"r²SCAN+rVV10": -0.08}}, {"quantity": "saddle's energy from the gas", "definition": "The energy of the saddle less that of the reactants apart. It's negative where the saddle lies below the gas's level.", "eV": {"r²SCAN+rVV10": 1.06, "HSE06-D3(BJ)": 1.36, "rev-vdW-DF2": 0.89, "RPBE": 1.29, "ωB97M-V on a cluster": 1.56}, "agreement": "The slab's 3 methods with dispersion agree on the sign, and span 0.47 eV, or 44% of r²SCAN+rVV10's value. RPBE, without dispersion, has the same sign as r²SCAN+rVV10.", "zero_point_term_to_add_eV": {"r²SCAN+rVV10": -0.07}}, {"quantity": "reverse barrier", "definition": "The energy of the saddle less that of the path's end.", "eV": {"r²SCAN+rVV10": 0.89, "HSE06-D3(BJ)": 1.05, "rev-vdW-DF2": 0.6, "RPBE": 0.75, "ωB97M-V on a cluster": 1.22}, "agreement": "The slab's 3 methods with dispersion span 0.45 eV, or 51% of r²SCAN+rVV10's value.", "zero_point_term_to_add_eV": {"r²SCAN+rVV10": -0.01}}, {"quantity": "largest rise", "definition": "Each method's own largest rise from one state to a later one, between the reactants and the products, among the states that it calculated. In r²SCAN+rVV10 it's from the adsorbed complex to the saddle.", "eV": {"r²SCAN+rVV10": 1.26, "HSE06-D3(BJ)": 1.53, "rev-vdW-DF2": 1.06, "RPBE": 1.29, "ωB97M-V on a cluster": 1.73}, "agreement": "The slab's 3 methods with dispersion span 0.47 eV, or 37% of r²SCAN+rVV10's value.", "zero_point_term_to_add_eV": {"r²SCAN+rVV10": -0.08}}, {"quantity": "adsorption energy", "definition": "The energy of the adsorbed complex less that of the reactants apart. It's negative where the gas binds, before it reacts. Only places near the reacting sites were searched.", "eV": {"r²SCAN+rVV10": -0.2, "HSE06-D3(BJ)": -0.17, "rev-vdW-DF2": -0.18, "RPBE": 0.1, "ωB97M-V on a cluster": -0.17}, "agreement": "The slab's 3 methods with dispersion agree on the sign, and span 0.03 eV, or 15% of r²SCAN+rVV10's value. RPBE, without dispersion, has the opposite sign to r²SCAN+rVV10.", "zero_point_term_to_add_eV": {"r²SCAN+rVV10": 0.01}}, {"quantity": "reaction energy", "definition": "The energy of the products apart less that of the reactants apart. It's negative where the step releases energy. The surface after was relaxed from this path's end, and may not be in its lowest form.", "eV": {"r²SCAN+rVV10": 0.45, "HSE06-D3(BJ)": 0.52, "rev-vdW-DF2": 0.52, "RPBE": 0.44, "ωB97M-V on a cluster": 0.57}, "agreement": "The slab's 3 methods with dispersion agree on the sign, and span 0.07 eV, or 16% of r²SCAN+rVV10's value. RPBE, without dispersion, has the same sign as r²SCAN+rVV10.", "zero_point_term_to_add_eV": {"r²SCAN+rVV10": -0.07}}, {"quantity": "reaction energy before anything leaves", "definition": "The energy of the path's end less that of the reactants apart.", "eV": {"r²SCAN+rVV10": 0.18, "HSE06-D3(BJ)": 0.31, "rev-vdW-DF2": 0.29, "RPBE": 0.53, "ωB97M-V on a cluster": 0.34}, "agreement": "The slab's 3 methods with dispersion agree on the sign, and span 0.13 eV, or 72% of r²SCAN+rVV10's value. RPBE, without dispersion, has the same sign as r²SCAN+rVV10.", "zero_point_term_to_add_eV": {"r²SCAN+rVV10": -0.06}}, {"quantity": "desorption energy of what leaves", "definition": "The energy of the products apart less that of the path's end. It includes the surface's relaxation afterwards, and no barrier to it was searched for.", "eV": {"r²SCAN+rVV10": 0.27, "HSE06-D3(BJ)": 0.21, "rev-vdW-DF2": 0.23, "RPBE": -0.1, "ωB97M-V on a cluster": 0.23}, "agreement": "The slab's 3 methods with dispersion agree on the sign, and span 0.06 eV, or 22% of r²SCAN+rVV10's value. RPBE, without dispersion, has the opposite sign to r²SCAN+rVV10.", "zero_point_term_to_add_eV": {"r²SCAN+rVV10": -0.01}}], "rate_constants": {"about": "log₁₀ of rates in s⁻¹ over one saddle at one site, by harmonic transition-state theory. Each takes its method's energies, and r²SCAN+rVV10's quantum vibrations of the atoms that the zero-point terms cover, with those under 50 cm⁻¹ raised to that. The spread is that of the methods with dispersion. It isn't the whole error, since tunnelling, other paths, anharmonic motion and the other atoms' entropy are left out. None is given where a barrier is too low for the theory, or from a molecule that the method binds by under 3kT. They haven't been checked against measurements, and aren't rates of growth or etching.", "tables": [{"of": "From the gas over the saddle. It's for a free site and an ideal gas at 1 Torr, and holds while adsorbed molecules mostly desorb again. None is given where they would mostly fill the site.", "rates": [{"celsius": 25, "log10_per_second": {"r²SCAN+rVV10": -16.0, "HSE06-D3(BJ)": -21.0, "rev-vdW-DF2": -13.0, "RPBE": -19.8, "ωB97M-V on a cluster": -24.4}, "spread_in_decades": 11.4}, {"celsius": 250, "log10_per_second": {"r²SCAN+rVV10": -8.1, "HSE06-D3(BJ)": -11.0, "rev-vdW-DF2": -6.4, "RPBE": -10.3, "ωB97M-V on a cluster": -12.9}, "spread_in_decades": 6.5}, {"celsius": 600, "log10_per_second": {"r²SCAN+rVV10": -3.7, "HSE06-D3(BJ)": -5.4, "rev-vdW-DF2": -2.7, "RPBE": -5.0, "ωB97M-V on a cluster": -6.6}, "spread_in_decades": 3.9}]}, {"of": "From the adsorbed complex over the saddle. The molecule can desorb instead, so this doesn't rank gases by how readily they react.", "rates": [{"celsius": 25, "log10_per_second": {"r²SCAN+rVV10": -7.6, "HSE06-D3(BJ)": -12.2, "rev-vdW-DF2": -4.3, "RPBE": null, "ωB97M-V on a cluster": -15.6}, "spread_in_decades": 11.3}, {"celsius": 250, "log10_per_second": {"r²SCAN+rVV10": 1.2, "HSE06-D3(BJ)": -1.4, "rev-vdW-DF2": 3.1, "RPBE": null, "ωB97M-V on a cluster": -3.3}, "spread_in_decades": 6.4}]}, {"of": "Backwards from the path's end over the saddle. The molecule can desorb instead, so this doesn't rank gases by how readily they react.", "rates": [{"celsius": 25, "log10_per_second": {"r²SCAN+rVV10": -2.8, "HSE06-D3(BJ)": -5.5, "rev-vdW-DF2": 2.0, "RPBE": null, "ωB97M-V on a cluster": -8.4}, "spread_in_decades": 10.4}, {"celsius": 250, "log10_per_second": {"r²SCAN+rVV10": 3.6, "HSE06-D3(BJ)": 2.0, "rev-vdW-DF2": 6.3, "RPBE": null, "ωB97M-V on a cluster": 0.4}, "spread_in_decades": 5.9}, {"celsius": 600, "log10_per_second": {"r²SCAN+rVV10": 7.0, "HSE06-D3(BJ)": null, "rev-vdW-DF2": null, "RPBE": null, "ωB97M-V on a cluster": null}}]}]}, "notes": ["A separate search over sites and conformers found no product of this equation alone that lies more than 0.05 eV below this path's."], "states": {"about": "All of these are r²SCAN+rVV10's, unless a key names another method. An atom's number is its place in the cell, and a bonded neighbour is any atom within about 1.3 times the sum of the covalent radii, which at a saddle can be a mere contact. Energies count from the surface before the step, with any arriving gas far away. An imaginary wavenumber is from DFT's curvature along a direction that the optimiser's model gave, so its size is roughly a lower limit. Stiff vibrations are the harmonic ones above 1300 cm⁻¹, of the atoms around the reacting bonds alone. An atom's moment is that within its Voronoi cell. A slab's gap and edges are those of the whole thin slab at its k-points, surface states and underside included, so they aren't the material's own. Those points omit Γ, so they can overstate even the slab's gap, and serve only to compare states. Where a molecule has no bound empty level, its LUMO is a state of its box. The dipole is the whole cell's, and is positive where its positive end is on top. Bader's charges are left out where their basins were doubtful, and on a slab with covalent bonds between like atoms, where their signs can mislead. Hirshfeld's are on another scale, and are usually several times smaller. ", "in_order": [{"state": "the surface before the step", "is": "a minimum", "stiff_vibrations_per_cm": [2062, 2066], "bonded_neighbours_Å": {"Ge49": "Ge55 2.43, Ge57 2.43, Ge45 2.44"}, "hirshfeld_charges_e": {"Ge49": 0.01}, "moments_muB": {"cell": 1.0, "Ge49": 0.57}, "gap_eV": {"r²SCAN+rVV10": 0.82, "HSE06-D3(BJ)": 1.15}, "band_edges_from_the_vacuum_eV": {"r²SCAN+rVV10": {"highest_filled": -4.87, "lowest_empty": -4.05}, "HSE06-D3(BJ)": {"highest_filled": -5.03, "lowest_empty": -3.88}}, "dipole_e_Å": -0.03}, {"state": "the arriving gas", "is": "a molecule of C₂F₆", "lengths_Å": {"F84–C85": 1.33}, "stiff_vibrations_per_cm": [1395], "bonded_neighbours_Å": {"F84": "C85 1.33", "C85": "F84 1.33, F87 1.33, F86 1.33, C88 1.55"}, "hirshfeld_charges_e": {"F84": -0.08, "C85": 0.25}, "homo_lumo_gap_eV": {"r²SCAN+rVV10": 9.82, "HSE06-D3(BJ)": 10.63}}, {"state": "the adsorbed complex", "is": "a minimum off the path, the lowest that was found with the gas whole, which may lie at another site", "energy_eV": -0.2, "lengths_Å": {"F84–C85": 1.33, "F84–Ge57": 3.51, "F84–Ge49": 3.62}, "stiff_vibrations_per_cm": [1390, 2062, 2066], "bonded_neighbours_Å": {"Ge49": "Ge57 2.43, Ge55 2.43, Ge45 2.43", "Ge57": "H80 1.55, Ge49 2.43, Ge51 2.43, Ge40 2.45", "F84": "C85 1.33", "C85": "F86 1.33, F87 1.33, F84 1.33, C88 1.55"}, "hirshfeld_charges_e": {"Ge49": 0.0, "Ge57": 0.05, "F84": -0.07, "C85": 0.26}, "moments_muB": {"cell": 1.0, "Ge49": 0.55}, "gap_eV": {"r²SCAN+rVV10": 0.82, "HSE06-D3(BJ)": 1.17}, "dipole_e_Å": -0.01}, {"state": "the path's start", "is": "a minimum", "energy_eV": -0.17, "lengths_Å": {"Ge49–F84": 3.86, "F84–C85": 1.33}}, {"state": "the saddle", "is": "a saddle", "energy_eV": 1.06, "lengths_Å": {"Ge49–F84": 2.12, "F84–C85": 1.76}, "angles_deg": {"C85–F84–Ge49": 172}, "imaginary_wavenumber_per_cm": 605, "stiff_vibrations_per_cm": [1349, 2065, 2068], "bonded_neighbours_Å": {"Ge49": "F84 2.12, Ge57 2.43, Ge55 2.43, Ge45 2.44", "F84": "C85 1.76, Ge49 2.12", "C85": "F86 1.31, F87 1.31, F84 1.76, C88 1.51"}, "hirshfeld_charges_e": {"Ge49": 0.1, "F84": -0.19, "C85": 0.21}, "moments_muB": {"cell": 1.0, "C85": 0.35, "Ge49": 0.27}, "gap_eV": {"r²SCAN+rVV10": 0.94, "HSE06-D3(BJ)": 1.27}, "dipole_e_Å": -0.07}, {"state": "the path's end", "is": "a minimum", "energy_eV": 0.18, "lengths_Å": {"Ge49–F84": 1.79, "F84–C85": 2.78}, "stiff_vibrations_per_cm": [1384, 2074, 2077], "bonded_neighbours_Å": {"Ge49": "F84 1.79, Ge55 2.43, Ge57 2.44, Ge45 2.44", "F84": "Ge49 1.79", "C85": "F86 1.32, F87 1.33, C88 1.51"}, "hirshfeld_charges_e": {"Ge49": 0.18, "F84": -0.25, "C85": 0.16}, "moments_muB": {"cell": 1.0, "C85": 0.72}, "gap_eV": {"r²SCAN+rVV10": 2.05, "HSE06-D3(BJ)": 2.41}, "dipole_e_Å": -0.29}, {"state": "the surface after the step", "is": "a minimum", "lengths_Å": {"Ge49–F84": 1.78}, "stiff_vibrations_per_cm": [2069, 2075], "bonded_neighbours_Å": {"Ge49": "F84 1.78, Ge45 2.44, Ge55 2.44, Ge57 2.44", "F84": "Ge49 1.78"}, "hirshfeld_charges_e": {"Ge49": 0.18, "F84": -0.25}, "gap_eV": {"r²SCAN+rVV10": 2.13, "HSE06-D3(BJ)": 2.47}, "band_edges_from_the_vacuum_eV": {"r²SCAN+rVV10": {"highest_filled": -5.18, "lowest_empty": -3.05}, "HSE06-D3(BJ)": {"highest_filled": -5.36, "lowest_empty": -2.89}}, "dipole_e_Å": -0.17}, {"state": "the leaving gas", "is": "a molecule of C₂F₅", "stiff_vibrations_per_cm": [1388], "bonded_neighbours_Å": {"C85": "F86 1.32, F87 1.32, C88 1.51"}, "hirshfeld_charges_e": {"C85": 0.15}, "moments_muB": {"molecule": 1.0, "C85": 0.74}, "homo_lumo_gap_eV": {"r²SCAN+rVV10": 3.37, "HSE06-D3(BJ)": 4.39}}]}, "structures": {"about": "Positions in Å of the reacting groups and the atoms that hold them, with the vacuum along +z. The minima and saddles are r²SCAN+rVV10's. The slab is periodic in its plane, so two bonded atoms may be printed a cell apart.", "the path's start": "Ge45 6.00 0.01 13.26; Ge49 6.00 1.41 15.26; Ge55 4.01 2.81 15.23; Ge57 7.99 2.81 15.23; F84 6.02 -1.22 18.08; C85 5.97 -2.01 19.16; F86 7.11 -1.89 19.84; F87 5.83 -3.27 18.76; C88 4.78 -1.59 20.05; F89 3.64 -1.75 19.37; F90 4.90 -0.32 20.40; F91 4.75 -2.35 21.14", "the saddle": "Ge45 6.00 -0.01 13.23; Ge49 6.00 1.43 15.19; Ge55 4.00 2.81 15.23; Ge57 8.00 2.81 15.23; F84 6.04 0.22 16.94; C85 6.14 -0.57 18.51; F86 7.34 -0.28 18.96; F87 6.00 -1.86 18.30; C88 5.01 0.05 19.30; F89 3.84 -0.24 18.74; F90 5.17 1.37 19.36; F91 5.00 -0.43 20.56", "the path's end": "Ge45 6.00 -0.02 13.20; Ge49 6.00 1.48 15.12; Ge55 3.97 2.83 15.23; Ge57 8.02 2.83 15.23; F84 6.00 0.39 16.54; C85 6.10 -1.43 18.63; F86 7.33 -1.11 18.98; F87 5.92 -2.75 18.62; C88 5.03 -0.68 19.40; F89 3.83 -0.90 18.85; F90 5.29 0.62 19.40; F91 4.98 -1.10 20.68"}, "run_times": ["search for the step's paths with the learned potential PET-MAD and D3(BJ) (91 atoms): 1,761 s on 16 vCPUs (Intel Xeon).", "starts for a second search with the learned potential PET-MAD and D3(BJ) (91 atoms): 220 s on 8 vCPUs (Intel Xeon).", "searches for saddles and their ends with a learned potential, and not DFT (91 atoms): 58 s on one shared H100.", "single points on a second search's paths with the learned potential PET-MAD and D3(BJ) (91 atoms): 73 s on 4 vCPUs (Intel Xeon).", "search for the lowest product with the learned potential PET-MAD and D3(BJ) (91 atoms): 147 s on 16 vCPUs (Intel Xeon).", "first guesses at the step's saddles with the learned potential PET-MAD and D3(BJ) (91 atoms): 299 s on 16 vCPUs (Intel Xeon).", "relaxations with a learned potential, and not DFT (84 atoms): 7 s on one shared H100.", "checks of the proposed structures with the learned potential PET-MAD and D3(BJ) (91 atoms): 52 s on 8 vCPUs (AMD EPYC).", "single points of a molecule or a capped cluster in HSE06-D3(BJ), ωB97M-V, r²SCAN+rVV10, in a triple-zeta basis, in PySCF, 4 runs (7 to 14 atoms): 71 to 234 s each on 8 vCPUs (AMD EPYC, Intel Xeon).", "single points of a molecule or a capped cluster in HSE06-D3(BJ), ωB97M-V, r²SCAN+rVV10, in a triple-zeta basis, in PySCF, 3 runs (21 atoms): 510 to 539 s each on 16 vCPUs (AMD EPYC, Intel Xeon)."]}